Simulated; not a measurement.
{"formula": "AlWReO8", "space_group": "P3m1", "property": "effective masses", "method": {"name": "r²SCAN+rVV10 without spin–orbit coupling or phonons, as the bare bands' conductivity masses, averaged over each edge's carriers at 300 K", "program": "The DFT code and BoltzTraP2 26.3.1"}, "notes": ["A carrier's mass is the harmonic mean over directions.", "The distance to the next band is the least at one k-point, among the states within 0.1 eV of the edge.", "Spin–orbit coupling on its heavy atoms can change the masses markedly.", "Coordinates of k are in the reciprocal axes of the conventional cell.", "The remaining notes are on the crystal's structure and ground state.", "In a wide-gap oxide of Ti, V, Nb, Ta, Mo or W, the gap in r²SCAN+rVV10 is typically 0 to 15% below the measured edge of absorption, by our tests."], "caution": "Some of these results are doubtful; see the notes after them.", "structure": {"cell": {"a": 5.525, "c": 5.925}, "sites": [["Al", "1a", 0, 0, 0], ["W", "1b", "1/3", "2/3", 0.2673], ["Re", "1c", "2/3", "1/3", 0.7037], ["O", "1b", "1/3", "2/3", 0.5611], ["O", "1c", "2/3", "1/3", 0.4166], ["O", "3d", 0.1589, 0.8411, 0.1646], ["O", "3d", 0.8381, 0.1619, 0.7988]], "relaxed_in": "r²SCAN+rVV10", "starting_structure": "a calculated one, made by putting other elements into a structure from the Materials Project or the Crystallography Open Database and relaxing it with the learned potential PET-OMat"}, "values": {"electron_mass_mₑ": 7.4, "electron_masses_by_direction_mₑ": {"in the ab plane": 7.5, "along c": 7.3}, "electron_density_of_states_mass_mₑ": 13, "effective_density_of_conduction_states_at_300_K_per_cm3": 1.2e+21, "conduction_bottom_at": "L", "distance_to_the_next_conduction_band_eV": 0.0, "hole_mass_mₑ": 5.1, "hole_masses_by_direction_mₑ": {"in the ab plane": 4.7, "along c": 6.2}, "hole_density_of_states_mass_mₑ": 14, "effective_density_of_valence_states_at_300_K_per_cm3": 1.4e+21, "valence_top_at": "near k = (0, 0.17, 0.08)", "distance_to_the_next_valence_band_eV": 0.0}, "ground_state": {"method": "r²SCAN+rVV10", "program": "dft", "energy_above_hull_meV_per_atom": 24, "magnetic_order": "none"}, "notes_on_the_results": {"notes": ["With spin–orbit coupling the valence top is at Γ, so the holes' masses may differ from these."], "on_the_method": {"known_error": "We have no test on bands as narrow as its electrons' and holes', whose masses depend strongly on the functional, and whose real carriers often hop as small polarons."}}, "run_times": {"this_property": ["r²SCAN+rVV10 single point with band energies, 3 runs (11 atoms, 4×4×4 k-mesh): from 4 s (bands at 1 k-point) to 9 s (bands at 75 k-points) on 4 vCPUs (AMD EPYC), summing to 21 s.", "r²SCAN+rVV10 single point with band energies, 3 runs (11 atoms, 4×4×4 k-mesh): from 9 s (bands at 281 k-points) to 18 s (bands at 320 k-points) on 16 vCPUs (Intel Xeon), summing to 44 s.", "BoltzTraP2, band interpolation and Boltzmann transport (11 atoms, 5 bands, 371 irreducible k-points): 6 s on 4 vCPUs (AMD EPYC).", "Together these used 14 vCPU-minutes."]}}